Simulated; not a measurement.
{"formula": "La3SiN", "space_group": "P4/mbm", "property": "relaxed structure and formation energy", "method": {"name": "r²SCAN+rVV10", "program": "dft", "known_error": "On compounds with a large volume per atom in our tests, it missed measured formation enthalpies by 0.06 eV per atom and volumes by 1.7% on average. Its competing phases and elements may have used any of our builds. Put on one zero, their energies agreed within 0.13 meV per atom in nine of ten, but about one magnetic run in fifty ended in another state."}, "notes": ["A learned potential took the relaxation's first steps, and DFT finished it. No distortion of lower symmetry was looked for, except any that an order of spins or orbitals brings, so the crystal may be unstable against one.", "The hull is built from a list of measured and predicted phases of these elements, in the same method. Most of those were relaxed by a learned potential and then loosely by DFT, which in a few left the potential's cell as it was.", "The states at the Fermi level are averaged over about 0.1 eV.", "A label such as La1 counts that element's sites, in the structure's order.", "The formation energy is relative to double hcp La, diamond Si and N₂ molecules."], "caution": "Some of these results are doubtful; see the notes after them.", "structure": {"cell": {"a": 6.928, "c": 5.189}, "sites": [["La", "2a", 0, 0, 0], ["La", "4h", 0.1899, 0.6899, 0.5], ["Si", "2d", 0, 0.5, 0], ["N", "2b", 0, 0, 0.5]], "relaxed_in": "r²SCAN+rVV10", "before_relaxation": {"source": "a calculated one from the Alexandria database", "space_group": "P4/mbm", "cell": {"a": 6.995, "c": 5.134}, "sites": [["La", "2a", 0, 0, 0], ["La", "4h", 0.1983, 0.6983, 0.5], ["Si", "2d", 0, 0.5, 0], ["N", "2b", 0, 0, 0.5]]}}, "values": {"formation_energy_eV_per_atom": -0.989, "energy_above_hull_meV_per_atom": 24, "cohesive_energy_eV_per_atom": 5.45, "band_gap_eV": 0.0, "states_at_fermi_level_per_eV_per_atom": 0.64, "unenhanced_sommerfeld_coefficient_mJ_per_K2_per_mol_of_atoms": 1.5, "density_g_per_cm3": 6.12, "volume_Å3_per_atom": 24.91, "magnetic_order": "ferromagnetic", "kind_of_order_is_decided_in_this_method": false, "dimensions_of_bonding": 3, "is_polar": false, "nearest_neighbours_Å": {"La–N": 2.52, "La–Si": 3.19}, "neighbours": {"La1": "2 N at 2.59 Å (180° apart), 4 Si at 3.46 Å and 8 La at 3.62 Å", "La2": "2 N at 2.52 Å (153° apart), 4 Si (2 at 3.19 and 2 at 4.00 Å) and 9 La (4 at 3.56, 4 at 3.62 and 1 at 3.72 Å)", "Si": "12 La (4 at 3.19, 4 at 3.46 and 4 at 4.00 Å)", "N": "6 La (4 at 2.52 and 2 at 2.59 Å) [NLa₆ octahedron]"}, "lowest_mixture_of_other_formulas": [{"formula": "La5Si3", "space_group": "I4/mcm", "share_of_atoms": 0.533, "formation_energy_eV_per_atom": -0.685, "structure_is_from": "the Materials Project"}, {"formula": "La4N3", "space_group": "R-3m", "share_of_atoms": 0.467, "formation_energy_eV_per_atom": -1.388, "structure_is_from": "OQMD"}], "energy_above_that_mixture_meV_per_atom": 24}, "notes_on_the_results": {"notes": ["Another structure of this formula, one from Alexandria in space group Pnma, lies 5 meV per atom below the crystal, which counts as a tie, and has nearly the same volume.", "The magnetic order is undecided, since the lowest states are too close to rank with confidence. DFT often gives a metal weak moments that the real one lacks, so this one's may not be real."]}, "run_times": {"relaxation_and_ground_state": ["The learned potential PET-MAD, first guess at the structure, which DFT may not use (10 atoms): 8 s on 4 vCPUs (AMD EPYC).", "r²SCAN+rVV10 single point, 6 runs (10 atoms): from 8 s (175 k-points, light settings) to 24 s (350 k-points) on 4 vCPUs (AMD EPYC), summing to 1.7 min.", "r²SCAN+rVV10 single point, 6 runs (spin-polarised): from 9 s (20 atoms, 64 k-points, light settings) to 22 s (10 atoms, 175 k-points, light settings) on 16 vCPUs (AMD EPYC), summing to 90 s.", "r²SCAN+rVV10 relaxation, 2 runs (10 atoms, 160 k-points): 12 s (6 steps) and 15 s (spin-polarised, 5 steps) on 16 vCPUs (AMD EPYC).", "r²SCAN+rVV10 single point with band energies (10 atoms, 350 k-points, bands at 106 k-points, spin-polarised): 22 s on 16 vCPUs (AMD EPYC).", "Together these used 44 vCPU-minutes."]}}